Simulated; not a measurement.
{"formula": "TiTaNiAu", "space_group": "P4mm", "property": "optical response and colour of a metal", "method": {"name": "r²SCAN", "program": "dft", "known_error": "In our tests on 21 metals, its reflectance near 633 nm missed the measured one by 4 percentage points in the median, but by 19 to 28 in copper, TiN and AuAl₂, and in an earlier test by 38 in VN."}, "notes": ["The spectrum is that of independent particles, without local fields or spin–orbit coupling. The free electrons' damping isn't calculated, but taken as 0.1 eV. The transitions between bands are smeared by 0.1 eV, and their lifetimes, which would smooth peaks and dips, are left out.", "A reflectance is a flat surface's at normal incidence, and the colour is that of its mirror reflection in daylight. They and ε are means over polarisations. The film is free-standing and has that mean ε, and the sunlight is AM1.5G. The sphere is far smaller than the wavelength, and a value for a range is a mean over photon energy.", "r²SCAN puts the filled d bands of Au too high, so any transitions from them begin too low, in a true metal by some tenths of an eV.", "The lowest plasmon is taken as the first energy at which ε₁ rises through zero with an ε₂ under 2, or under 5 if that zero is sharp. The strongest peak of energy loss can lie far higher. Over 8 eV ε₁ often grazes zero, so the plasmon can be many eV wide, and another zero could have counted. Its energy hasn't been tested against measurement."], "values": {"unscreened_plasma_energy_of_free_electrons_eV": 4.3, "least_unscreened_plasma_energy_over_polarisations_eV": 3.24, "polarisation_of_plasmon_and_onset": "across c", "lowest_plasmon_eV": 13.35, "interband_onset_eV": null, "reflectance_percent": {"450 nm": 58, "550 nm": 59, "633 nm": 57, "650 nm": 58}, "permittivity_at_633_nm": {"ε1": 8.5, "ε2": 29}, "interband_ε2": {"0.5 eV": 8.1, "0.75 eV": 17, "1 eV": 39, "1.25 eV": 28, "1.5 eV": 20, "2 eV": 28, "3 eV": 19, "5 eV": 9.0}, "colour_CIELAB": {"L*": 80, "a*": 0, "b*": 0, "C*": 0}, "sunlight_absorbed_by_an_opaque_piece_percent": 43, "daylight_through_a_10_nm_film_percent": 15, "width_of_hyperbolic_range_eV": 0.02, "absorption_of_a_small_sphere_in_water_um2_per_um3": {"400 to 700 nm": 9.9, "700 to 1350 nm": 4.0}, "mean_interband_ε2_from_800_to_2500_nm": 24}, "structure": {"cell": {"a": 3.193, "c": 6.052}, "sites": [["Ti", "1a", 0, 0, 0], ["Ta", "1b", 0.5, 0.5, 0.2871], ["Ni", "1a", 0, 0, 0.4949], ["Au", "1b", 0.5, 0.5, 0.7523]], "relaxed_in": "r²SCAN", "starting_structure": "a calculated one from the Alexandria database"}, "ground_state": {"method": "r²SCAN", "program": "dft", "energy_above_hull_meV_per_atom": 54, "magnetic_order": "none"}, "notes_on_the_results": {"notes": ["The free electrons' plasma energy is 4.30 eV (4.7 across c and 3.2 along c). The plasmon is given for light polarised across c, where the crystal conducts best. That polarisation's ε₁ first rises through zero at 0.69 eV, but with an ε₂ of 18 that is too damped to count as a plasmon. The lowest zero that is sharp, or has little loss, is the plasmon at 13.35 eV.", "Up to 8 eV, the mean ε₂ of the transitions between bands has local peaks of 39 at 1.0 eV and 31 at 1.9 eV. For light polarised across c, the ε₂ of the transitions between bands is already over 1 at 0.3 eV, the lowest energy that is looked at, so no onset is given. A clear window, in which it stays under 1 just above the plasmon, is looked for only where the plasmon lies under 5 eV.", "At 633 nm, depending on the polarisation, it reflects 59% across c and 53% along c, a contrast of 6 points.", "Between 0.5 and 5 eV, a small sphere of it in water absorbs with its most prominent peak at 1.40 eV, where its cross-section for each volume is 5.4 μm² per μm³ and ε is 4.7 + 22i for the polarisation that absorbs most. By 5 eV that cross-section has risen further, to 57. The sphere's plasmon needs ε₁ near −3.5 and a small ε₂.", "From 2.67 eV to 3.20 eV, ε₁ is negative for one polarisation and positive for another, and that is the widest of several such stretches. But to count as hyperbolic it has to be larger in size than ε₂ in both, and no such range is 0.05 eV wide. Within that stretch it comes nearest at 3.00 eV, where ε is −5.3 + 18i across c and 1.5 + 22i along c."]}, "run_times": {"this_property": ["r²SCAN single point with independent-particle optics (4 atoms, 968 k-points, 484-point k-mesh for the optics, 67 bands, k·p interpolation between the k-points): 34 s on 4 vCPUs (AMD EPYC)."]}}